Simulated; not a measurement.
{"formula": "AgMgRhF6", "space_group": "P-31c", "property": "Seebeck coefficient against doping and temperature", "of": {"carriers": "electrons"}, "method": {"name": "Boltzmann equation at a constant relaxation time, on r²SCAN's bands with spin–orbit coupling", "program": "The DFT code and BoltzTraP2 26.3.1", "known_error": "In our only tests with gaps over 1 eV in r²SCAN, on three oxides and TiCoSb, whose gaps reach 2.2 eV, it fell short of all 14 measured coefficients, typically by a third. Our checks add no k-points between the lines that a note describes, so a value can occasionally be off by several times what they show, above all where many bands cross near an edge, as in a supercell."}, "notes": ["Each mass is that of one parabolic band with as many electrons and the same conductivity or Seebeck coefficient.", "The values without an axis are for grains of all orientations side by side.", "While one sign of carrier conducts, the coefficient depends on how the relaxation time changes with energy, and not on its length. The second set of values has scattering in proportion to the density of states, which in doped crystals missed measurements by more, nearly always falling short, and sometimes had the wrong sign.", "Doping only moves the Fermi level in the static crystal's bands, which is crude at 10²¹ per cm³. Phonon drag and polarons are left out, and whether the crystal can be so doped or so heated isn't calculated.", "The remaining notes are on the crystal's structure and ground state.", "r²SCAN puts Cu's and Ag's filled d levels too high, so such a compound's gap is typically 1 to 2 eV too narrow, and can close."], "caution": "Some of these results are doubtful; see the notes after them.", "values": {"net_doping_per_cm3": [1e+18, 1e+19, 1e+20, 1e+21], "seebeck_coefficient_microvolt_per_K": {"300 K": [-796, -598, -400, -200], "600 K": [-843, -644, -446, -246], "900 K": [-863, -665, -466, -266]}, "seebeck_coefficient_with_scattering_by_density_of_states_microvolt_per_K": {"300 K": [-795, -596, -398, -200], "600 K": [-836, -638, -439, -239], "900 K": [-855, -656, -458, -257]}, "seebeck_coefficient_by_axis_microvolt_per_K": {"a": {"300 K": [-816, -617, -419, -221], "600 K": [-859, -660, -462, -262], "900 K": [-874, -675, -477, -276]}, "c": {"300 K": [-779, -580, -381, -179], "600 K": [-822, -624, -425, -225], "900 K": [-847, -649, -450, null]}}, "conductivity_over_relaxation_time_1e18_per_ohm_m_s": {"300 K": [0.004, 0.04, 0.4, 3.8], "600 K": [0.003, 0.03, 0.3, 2.8], "900 K": [0.0023, 0.023, 0.23, 2.2]}, "conductivity_over_relaxation_time_by_axis_1e18_per_ohm_m_s": {"a": {"300 K": [0.0029, 0.029, 0.29, 2.8], "600 K": [0.0025, 0.025, 0.25, 2.4], "900 K": [0.002, 0.02, 0.2, 2.0]}, "c": {"300 K": [0.0062, 0.062, 0.62, 5.7], "600 K": [0.0039, 0.039, 0.39, 3.6], "900 K": [0.0027, 0.027, 0.27, null]}}, "fermi_level_above_the_conduction_band_bottom_eV": {"300 K": [-0.19, -0.13, -0.07, -0.01], "600 K": [-0.42, -0.31, -0.19, -0.06], "900 K": [-0.67, -0.49, -0.31, -0.13]}, "conductivity_mass_in_electron_masses": {"300 K": [7.1, 7.1, 7.1, 7.5], "600 K": [9.5, 9.5, 9.5, 9.9], "900 K": [12, 12, 12, 13]}, "seebeck_mass_in_electron_masses": {"300 K": [10, 10, 10, 9.6], "600 K": [7.5, 7.5, 7.4, 7.1], "900 K": [5.8, 5.8, 5.8, 5.6]}, "highest_power_factor_over_relaxation_time_1e10_W_per_m_K2_s": {"300 K": 15, "600 K": 17, "900 K": 16}, "doping_at_that_power_factor_per_cm3": {"300 K": 1e+21, "600 K": 1e+21, "900 K": 1e+21}, "seebeck_coefficient_at_that_power_factor_microvolt_per_K": {"300 K": -200, "600 K": -246, "900 K": -266}, "gap_of_these_bands_eV": 2.21}, "structure": {"cell": {"a": 5.255, "c": 10.422}, "sites": [["Ag", "2b", 0, 0, 0], ["Mg", "2c", "1/3", "2/3", 0.25], ["Rh", "2d", "2/3", "1/3", 0.25], ["F", "12i", 0.0013, 0.3598, 0.648]], "relaxed_in": "r²SCAN", "starting_structure": "a calculated one from the Alexandria database"}, "ground_state": {"method": "r²SCAN", "program": "dft", "energy_above_hull_meV_per_atom": 30, "magnetic_order": "none"}, "notes_on_the_results": {"notes": ["The electrons are so heavy that they may hop rather than move in bands, which the calculation assumes.", "The bands have a gap of 2.21 eV, against a gap of 2.23 eV without spin–orbit coupling.", "Within 0.3 eV of their bottom, the conduction bands have minima at a point near k = (0.46, −0.23, 0.36) (2 valleys), at L (3 valleys, 0.04 eV higher), at M (3 valleys, 0.15 eV higher) and at a point near k = (0.33, 0.33, 0.28) (2 valleys, 0.15 eV higher). Here k is in the reciprocal axes of the conventional cell. Valleys with a barrier of under 15 meV between them count as one. Where two bands cross, the interpolation can make the crossing look like a valley.", "The sums count the calculated bands' states within 1.2 eV of the band edges, with BoltzTraP2's limit on the Fermi function's argument (fd._FD_XMAX) set to 60. For the second set, our script finds the mean squared velocity at each energy in bins of 0.005 meV, on up to eight randomly shifted k-meshes.", "BoltzTraP2 interpolated the bands from 200 k-points that symmetry leaves distinct, and misses further points near the edges by about 2 meV. The crystal's lattice planes lie up to 10.4 Å apart, so each k-point near a band edge was put on a line of 16 across the zone, at right angles to those planes. As a check, the sums were repeated with lines of half as many, and with a Fourier series that is smoother from one line to the next, each time with other random shifts. That changes the given tables of Seebeck coefficients and conductivities by 5% or less, with a coefficient's size taken as at least 86 μV/K and at most 500. Any that it changes by over 5%, or doesn't give, is null, as is an axis's coefficient wherever its conductivity is. So is any mass or power factor that rests on one, or itself changes by over 10%, or whose best doping isn't settled.", "The highest power factor is sought among the dopings of 10¹⁷ to 10²¹ per cm³ that give the coefficient the carriers' own sign, and leave the Fermi level within 0.5 eV of the gap. At 300, 600 and 900 K it is still rising at one of those limits."]}, "run_times": {"this_property": ["r²SCAN+SOC single point with band energies, 2 runs (18 atoms, 48 k-points): 8 s (bands at 28 k-points) and 39 s (bands at 63 k-points) on 16 vCPUs.", "r²SCAN+SOC single point with band energies (18 atoms, 48 k-points, bands at 155 k-points): 2.0 min on 16 vCPUs (Intel Xeon).", "BoltzTraP2, band interpolation and Boltzmann transport, 3 runs (18 atoms, 17 bands): from 21 s (104 irreducible k-points) to 29 s (200 irreducible k-points) on 4 vCPUs (AMD EPYC), summing to 77 s.", "BoltzTraP2, band interpolation and search for valleys (18 atoms, 17 bands, 51 irreducible k-points): 2 s on 4 vCPUs (AMD EPYC).", "Together these used 50 vCPU-minutes."]}}